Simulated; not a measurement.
{"formula": "AlTa4Te8", "space_group": "F-43m", "property": "electric field gradients and quadrupole couplings", "method": {"name": "r²SCAN+rVV10", "program": "dft", "known_error": "In our tests on 74 crystals, none a known magnet or with a U, 83 quadrupole couplings lay typically 10% from the measured ones, but small ones can be far off, and in four salts with nearly degenerate d orbitals Fe's Mössbauer splittings were mostly 1.6 to 3 times too large."}, "notes": ["The gradients are for atoms at rest. Vzz is the tensor's principal value of largest size. A coupling is the size of eQVzz/h, for the isotope's tabulated quadrupole moment Q (Stone, IAEA, INDC(NDS)-0833, 2021). A site's number counts its element's sites in the structure's order.", "Spin–orbit coupling is left out, which can move the gradients at and beside Ta and Te. In our tests it moved some heavy elements' by next to nothing, and Bi's in Bi₂Se₃ by over half.", "The gradients are those of the magnetic state, whose order, uneven filling of the orbitals or slight distortion can give a site a gradient or an asymmetry that the structure's symmetry forbids. Where it makes a site's atoms differ, the largest is given. An NQR line leaves out the hyperfine field of that order, which would split it."], "caution": "Some of these results are doubtful; see the notes after them.", "values": {"sites": {"Al": {"Vzz_1e21_V_per_m2": 0.0}, "Ta": {"Vzz_1e21_V_per_m2": 1.9, "asymmetry": 0.0, "Vzz_axis": "along ⟨111⟩", "isotope": "181Ta", "quadrupole_coupling_size_MHz": 146, "highest_NQR_line_MHz": 31.2}, "Te1": {"Vzz_1e21_V_per_m2": 15.0, "asymmetry": 0.0}, "Te2": {"Vzz_1e21_V_per_m2": 1.31, "asymmetry": 0.0}}}, "structure": {"cell": {"a": 11.148}, "sites": [["Al", "4a", 0, 0, 0], ["Ta", "16e", 0.401, 0.401, 0.401], ["Te", "16e", 0.1362, 0.1362, 0.1362], ["Te", "16e", 0.6378, 0.6378, 0.6378]], "relaxed_in": "r²SCAN+rVV10", "starting_structure": "a calculated one, made by putting other elements into a structure from the Materials Project or the Crystallography Open Database and relaxing it with the learned potential PET-OMat"}, "ground_state": {"method": "r²SCAN+rVV10", "program": "dft", "energy_above_hull_meV_per_atom": 20, "magnetic_order": "ferromagnetic", "kind_of_order_is_decided_in_this_method": false}, "notes_on_the_results": {"notes": ["Among the atoms of Ta, Vzz lies along 4 different directions.", "By Löwdin's projections, Ta's d orbitals hold 4.08 electrons, and dxy + dx²−y² − (dxz + dyz)/2 − dz² is +0.14, with z along the axis of Vzz. These counts move charge from anions to cations, so they compare only between sites with like neighbours, and to about 0.03 electron. A positive imbalance makes Vzz more positive, but uneven p orbitals, which aren't counted, often outweigh it.", "At Te1 and Te2, a coarser mesh of k-points may change the gradient by up to a quarter, or by 0.04 × 10²¹ V/m² where it is small.", "The remaining notes are on the crystal's structure and ground state.", "The magnetic order is undecided, since the lowest states are too close to rank with confidence. DFT often gives a metal weak moments that the real one lacks, so this one's may not be real.", "The moments vanish in a run with spin–orbit coupling, so the magnetic order that is given may exist only without it."]}, "run_times": {"this_property": ["r²SCAN+rVV10 single point with electric field gradients, 2 runs (13 atoms, spin-polarised): 24 s (7×7×7 k-mesh) and 32 s (8×8×8 k-mesh) on 16 vCPUs (AMD EPYC).", "r²SCAN+rVV10 single point (13 atoms, 7×7×7 k-mesh, spin-polarised): 26 s on 16 vCPUs (AMD EPYC).", "Together these used 22 vCPU-minutes."]}}